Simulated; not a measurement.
{"material": "amorphous Ge₁₄Te₈₆", "family": "infrared chalcogenide glasses", "design": {"base": "Te", "second": "Ge", "second_percent": 14, "third": null, "third_percent": 0, "fourth": null, "fourth_percent": 0}, "nominal_atomic_percent": {"Ge": 14.0, "Te": 86.0}, "method": "One cell of this glass, which learned potentials quenched from the melt and DFT then relaxed. One cell's values scatter about the glass's. The melts were cooled under a load, which was chosen to bring six trial glasses near their measured densities. So fast a quench leaves more disorder than a real glass has, and the composition may really crystallise or unmix. VASP then calculated the cells in r²SCAN+rVV10 at one k-point, without spin. A cell counts as relaxed if no force is over 0.15 eV/Å. A learned potential proposes how the ions follow a strain or a field, and directions in which it slides are pinned. That can leave one cell's modulus a fifth too high. The moduli are Voigt's averages, an upper bound. Neighbours are counted within 0.4 Å of the sum of their covalent radii but not across four-membered rings, and their means are over the atoms. The mean bond length averages each kind of bond's median. The formation energy is from the elements' crystals and molecules, whose runs had their own cutoff and k-meshes, with no correction. The electrons' responses are plain r²SCAN's. The spectrum is of independent electrons on a finer mesh, with the empty bands raised by HSE06's shift. Tauc's line is fitted where α is 100,000 to 400,000 per cm. The index is at 1550 nm, from that spectrum alone. The index leaves out the defects' absorption, below the Tauc gap or under 0.25 eV in r²SCAN. A nearly gapless cell's index can be a fifth from the others'.", "check_against_measurements": {"summary": "Against measurements on chalcogenide films and glasses, this method's mean error, and its root-mean-square error in a change, were: density 3% low and 4% (32 cases, and 1 with no value); Young's modulus 14% low and 20% (32 cases); index 7% high and 11% (18 cases); dielectric constant κ 4% high and 24% (8 cases, and 2 with no value); Tauc gap 22% low and 29% (27 cases). Over amorphous materials of all sorts, they were 1% high and 2% for 50 bond lengths, and 1% high and 13% for 53 coordination numbers. Between like materials the Tauc gap did no better than predicting no change. There were too few cases to judge dielectric constant κ. No formation energy or thermal conductivity was compared.", "properties": {"density": {"bar": "met", "least_change_taken_as_resolved": "10%"}, "Young's modulus": {"bar": "missed, with an error in a change of 20%, against a bar of 13% and 44% for predicting no change", "least_change_taken_as_resolved": "22%"}, "refractive index": {"bar": "missed, with an error in a change of 11%, against a bar of 3.5% and 22% for predicting no change", "least_change_taken_as_resolved": "13%"}, "mean bond length": {"bar": "missed, with an error in a change of 2.7% among films, against a bar of 2% and 22% for predicting no change", "least_change_taken_as_resolved": "4%"}, "mean coordination number": {"bar": "missed, with an error in a change of 13% (15% among films), against a bar of 10% and 69% for predicting no change", "least_change_taken_as_resolved": "17%"}}, "failed": {"Tauc gap, between like materials": "an error in a change of 29%, against a bar of 9% and 24% for predicting no change"}}, "atoms_in_the_cell": {"Ge": 14, "Te": 86}, "density_g_per_cm3": 5.483, "youngs_modulus_gpa": 17.687, "mean_coordination": 2.4, "mean_bond_length_angstrom": 2.745, "formation_energy_ev_per_atom": 0.089, "bulk_modulus_gpa": 13.887, "shear_modulus_gpa": 6.867, "failures": [], "structure_from_the_learned_potential": {"cubic_cell_side_angstrom": 15.123, "positions_angstrom": {"Ge": [[7.73, 10.865, 5.116], [5.863, 12.826, 14.049], [1.001, 10.072, 6.105], [3.675, 14.23, 8.569], [4.655, 3.471, 0.144], [8.326, 3.84, 8.185], [14.284, 2.019, 9.73], [10.638, 0.516, 11.436], [2.982, 3.934, 1.833], [5.686, 11.977, 10.581], [4.016, 0.197, 1.825], [6.009, 10.011, 2.066], [5.348, 10.357, 13.742], [4.501, 1.767, 6.11]], "Te": [[1.732, 8.875, 3.958], [10.158, 5.431, 7.235], [14.166, 10.827, 0.332], [6.181, 5.571, 0.115], [8.243, 1.402, 7.164], [5.904, 3.366, 11.833], [13.652, 11.79, 3.454], [1.873, 1.618, 2.234], [5.282, 10.182, 4.57], [2.657, 2.572, 9.693], [12.722, 0.157, 6.267], [11.939, 1.695, 8.376], [1.111, 1.737, 7.53], [8.8, 6.04, 4.868], [7.039, 0.728, 13.303], [14.854, 10.329, 12.737], [14.505, 14.226, 2.39], [9.492, 10.113, 3.293], [4.247, 13.997, 11.404], [10.676, 12.803, 4.46], [6.139, 1.611, 1.29], [13.479, 10.419, 9.282], [7.772, 8.077, 2.191], [5.148, 1.756, 8.682], [11.666, 4.819, 10.161], [14.779, 4.355, 14.316], [0.675, 14.367, 12.46], [13.328, 2.528, 1.058], [2.145, 12.019, 12.133], [2.383, 6.056, 7.513], [11.458, 0.526, 2.288], [8.321, 7.484, 10.0], [3.103, 10.386, 7.571], [8.042, 13.44, 5.079], [12.986, 0.606, 14.175], [8.788, 3.413, 10.683], [0.033, 12.462, 5.98], [4.875, 5.832, 10.846], [3.464, 2.601, 13.171], [5.76, 12.571, 8.065], [10.935, 6.482, 0.358], [12.633, 2.746, 12.129], [6.542, 7.083, 6.117], [4.163, 6.722, 13.366], [6.824, 2.016, 4.878], [14.371, 1.926, 4.774], [0.624, 6.552, 5.207], [2.738, 3.648, 5.561], [14.31, 14.258, 10.142], [1.453, 8.141, 13.377], [14.189, 4.969, 8.995], [0.347, 6.361, 11.252], [11.899, 11.882, 7.214], [10.149, 2.397, 3.761], [7.112, 12.281, 1.254], [1.379, 12.429, 8.691], [7.96, 12.125, 11.957], [13.289, 4.271, 5.74], [11.445, 10.164, 0.193], [13.445, 7.504, 3.175], [7.878, 9.499, 13.821], [10.179, 3.898, 14.509], [3.059, 14.727, 5.639], [10.4, 12.674, 14.556], [7.916, 14.815, 10.83], [11.065, 8.268, 9.661], [12.292, 9.05, 5.166], [4.54, 9.735, 11.319], [9.52, 11.958, 8.547], [9.846, 0.779, 14.066], [11.891, 13.213, 12.185], [4.751, 13.658, 3.696], [4.396, 5.036, 3.694], [3.912, 9.434, 0.641], [1.135, 5.636, 1.209], [8.275, 7.001, 12.657], [5.936, 4.829, 7.729], [1.682, 8.085, 9.428], [8.454, 4.038, 1.524], [11.42, 9.13, 12.293], [3.214, 13.752, 15.0], [1.574, 12.44, 1.721], [8.248, 9.74, 7.437], [11.92, 5.097, 3.358], [14.277, 8.505, 7.36], [12.817, 6.893, 13.494]]}}, "structure_relaxed_by_dft": {"cubic_cell_side_angstrom": 15.37, "positions_angstrom": {"Ge": [[7.952, 10.934, 5.361], [5.721, 13.136, 14.556], [0.837, 10.392, 5.977], [3.71, 14.334, 8.746], [4.684, 3.354, 0.173], [8.688, 4.006, 8.278], [14.385, 1.395, 9.682], [10.797, 0.233, 12.177], [3.022, 3.732, 1.915], [5.753, 12.227, 10.897], [4.061, 0.063, 1.877], [6.086, 10.165, 2.214], [5.432, 10.656, 14.122], [4.71, 1.668, 6.163]], "Te": [[1.56, 8.959, 3.957], [10.231, 5.973, 7.374], [14.706, 10.886, 0.421], [6.16, 5.476, 0.366], [8.647, 1.635, 7.109], [6.376, 3.266, 11.973], [13.719, 12.177, 3.231], [1.99, 1.459, 2.585], [5.506, 10.183, 4.789], [2.993, 2.855, 9.799], [12.992, 0.471, 5.867], [12.163, 1.491, 8.267], [0.934, 2.252, 8.014], [8.892, 6.135, 4.926], [6.948, 0.585, 12.883], [15.354, 10.214, 13.106], [14.478, 14.612, 2.078], [9.634, 10.337, 3.365], [4.185, 14.213, 11.585], [10.766, 13.152, 4.659], [6.155, 1.471, 1.267], [14.155, 10.867, 9.369], [7.972, 8.366, 2.201], [5.144, 1.359, 8.8], [11.601, 5.858, 10.33], [0.264, 4.291, 14.49], [0.422, 14.311, 12.956], [13.729, 2.581, 0.497], [2.09, 12.127, 12.337], [2.477, 6.441, 7.513], [11.601, 0.389, 1.74], [7.571, 7.204, 10.603], [2.854, 10.92, 7.504], [8.154, 13.532, 5.453], [13.287, 1.037, 13.606], [9.303, 3.278, 10.678], [15.164, 12.755, 5.643], [5.026, 5.969, 11.083], [3.805, 2.711, 13.223], [5.757, 12.637, 8.328], [11.043, 6.385, 0.256], [13.815, 3.122, 11.593], [6.558, 7.067, 6.22], [4.608, 6.914, 13.678], [7.038, 1.873, 4.903], [14.691, 2.519, 4.979], [0.54, 6.753, 5.412], [3.133, 3.76, 5.728], [14.195, 14.316, 10.68], [1.807, 8.027, 13.59], [14.139, 5.263, 9.276], [0.492, 6.543, 11.328], [12.101, 12.225, 7.146], [10.393, 2.29, 3.372], [6.91, 12.618, 1.521], [1.034, 12.685, 8.748], [8.17, 12.362, 11.969], [13.027, 4.524, 5.903], [11.933, 10.216, 0.406], [13.362, 7.662, 3.282], [8.019, 9.985, 14.023], [10.164, 3.832, 14.593], [3.203, 14.911, 5.761], [10.85, 12.726, 0.04], [8.291, 14.96, 10.64], [11.221, 8.587, 10.021], [12.411, 9.331, 5.332], [4.603, 9.997, 11.703], [9.884, 11.945, 8.765], [9.366, 0.76, 14.41], [11.555, 13.009, 12.748], [4.858, 13.781, 3.771], [4.544, 4.952, 3.666], [4.07, 9.479, 0.706], [1.078, 5.392, 1.497], [8.437, 7.338, 13.146], [6.21, 4.852, 7.915], [1.738, 8.307, 9.508], [8.726, 3.84, 1.536], [11.73, 9.378, 12.757], [3.089, 13.89, 15.33], [1.548, 12.822, 2.018], [8.54, 9.767, 7.661], [11.957, 5.217, 3.393], [14.478, 8.829, 7.412], [12.996, 7.11, 13.835]]}}, "run_times": ["melt and quench on a learned NEP in LAMMPS, and an anneal on PET-MAD-S 1.6, 6 runs (100 atoms): 632 to 961 s each on 4 vCPUs (AMD EPYC, Intel Xeon).", "r²SCAN+rVV10 relaxation in VASP, 6 runs (100 atoms): 755 to 2,289 s each on 16 vCPUs (AMD EPYC, Intel Xeon).", "a step, with no result, 4 runs: 75 to 12,120 s each on 16 vCPUs (AMD EPYC, Intel Xeon).", "r²SCAN+rVV10 elastic constants in VASP, 6 runs (100 atoms): 879 to 3,059 s each on 16 vCPUs (AMD EPYC, Intel Xeon).", "HSE06 levels in VASP, 4 runs (100 atoms): 199 to 289 s each on 16 vCPUs (AMD EPYC).", "r²SCAN optical spectrum in VASP, 4 runs (100 atoms): 688 to 1,380 s each on 16 vCPUs (AMD EPYC)."]}